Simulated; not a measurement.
{"formula": "SrV2O6", "space_group": "C2/m", "property": "point defect", "of": {"defect": "O vacancy", "site": ["O", "4i", 0.0244, 0, 0.6794]}, "method": {"name": "r²SCAN supercell at one k-point, searched from several starting structures in PBEsol, corrected for its size, and set against HSE06's band edges", "program": "VASP 6.6.1, with our DFT code for the band edges and the permittivity, our DFT code for the search for higher spins, and pydefect 0.10.1 for the correction", "known_error": "Seven anion vacancies' levels were 0.6 eV from measured ones on average; formation energies were 0.5 eV off for Schottky and Frenkel pairs, nearly all in halides, and a like calculation of neutral oxygen vacancies was 0.8 eV off."}, "notes": ["The remaining notes are on the crystal's structure and ground state.", "In our tests on thirteen oxides of pentavalent V, the gap in r²SCAN was from 13% narrower than the measured one to 30% wider, and more often wider."], "caution": "Some of these results are doubtful; see the notes after them.", "structure": {"cell": {"a": 9.298, "b": 3.635, "c": 7.397, "beta": 109.35}, "sites": [["Sr", "2a", 0, 0, 0], ["V", "4i", 0.1858, 0, 0.6307], ["O", "4i", 0.0244, 0, 0.6794], ["O", "4i", 0.3019, 0, 0.4355], ["O", "4i", 0.3184, 0, 0.8488]], "relaxed_in": "r²SCAN", "starting_structure": "a calculated one from the Alexandria database"}, "values": {"host_band_gap_eV": 4.0, "stable_charges": [2, 1, 0], "further_charges_may_be_stable": true, "transition_levels": [{"charges": "+2/+1", "above_valence_band_eV": 2.17, "below_conduction_band_eV": 1.83}, {"charges": "+1/0", "above_valence_band_eV": 2.85, "below_conduction_band_eV": 1.15}], "formation_energy_with_fermi_level_at_valence_band_top_eV": {"+2": -3.79, "+1": -1.62, "0": 1.22}, "formation_energy_with_fermi_level_in_mid_gap_eV": 0.21, "growth_for_these_energies": {"favours_the_defect": "most", "chemical_potentials_from_elements_at_0_K_eV": {"O": -1.27}, "in_equilibrium_with": ["the phases into which the crystal would decompose, in its place", "solid V₂O₅ from our own calculations", "solid Sr₂V₂O₇", "solid SrV₆O₁₅ from the Materials Project"]}, "opposite_growth": {"chemical_potentials_from_elements_at_0_K_eV": {"O": -1.1}, "in_equilibrium_with": ["the phases into which the crystal would decompose, in its place", "O₂ gas at 1000 K and 1 bar"], "adds_to_formation_energy_eV": 0.17}, "unpaired_electrons": {"+2": 0, "+1": 1, "0": 2}, "capture_of_a_carrier": {"charge_before": 1, "captures": "hole", "zero_phonon_line_eV": 2.16, "relaxation_energy_eV": 0.7, "mean_phonon_energy_meV": 92, "huang_rhys_factor": null, "classical_barrier_to_nonradiative_capture_eV": 0.76, "emission_peak_if_radiative_eV": 1.46, "emission_width_at_300_K_eV": 0.62}}, "ground_state": {"method": "r²SCAN", "program": "our DFT code", "energy_above_hull_meV_per_atom": 33, "magnetic_order": "none"}, "notes_on_the_results": {"notes": ["The perfect crystal gains by a distortion that a defect or a carrier set off in another calculation, so it is probably unstable at 0 K, and these numbers are for the undistorted form.", "Charges from +2 to 0 were calculated, in a supercell of 72 atoms whose images lie 9.8 Å apart. There, at one mean-value k-point, away from Γ, VASP relaxed seven defect structures with PBEsol, and then, with r²SCAN, the best at each charge that the defect held. A relaxation stops, often at its first step in the second functional, once it is predicted to gain under 4 meV more in the first or 8 meV in the second, and that gain is counted. One that runs out of steps may have up to 50 meV left. The size correction (after Kumagai and Oba) uses a static permittivity of 9 to 32 by axis. Of three sites it is on the one that is lowest at a charge of +2, by 0.08 and 0.36 eV in PBEsol. Its other charges were started only there, and on another site its levels may differ.", "Aligned by the mean electrostatic potential, HSE06's valence-band top lies 0.67 eV below r²SCAN's, and its conduction-band bottom 0.52 eV above r²SCAN's, whose gap is 2.80 eV with the supercell's settings. Unless it is said below, a deep level stays put while those edges move, so its depth changes by that edge's shift.", "At a charge of +2, its nearest V (at first 1.66 Å away) moves about 0.35 Å outwards. At a charge of +1, with one unpaired electron and 62% of the atoms' spin on one V, its nearest V (at first 1.66 Å away) moves about 0.15 Å outwards. At a charge of 0, with two unpaired electrons and 78% of the atoms' spin on two V, its nearest V (at first 1.66 Å away) moves about 0.05 Å outwards.", "These energies put the crystal 29 meV per atom above its competing phases of other formulas, which is within the functional's error, so it is taken as level with them, which narrows the chemical potentials' range or fixes them.", "Where a closed shell's last filled and first empty orbitals lay close in energy and were at least partly localised, our DFT code relaxed it in r²SCAN both without spin and as a triplet. For the charge of 0, where they lay 0.13 eV apart, the triplet was then relaxed in VASP too, and there it lies 0.52 eV lower than the closed shell, and so takes its place. No state with opposed spins and no net moment was sought.", "At a charge of +1 the defect can capture a hole from the valence-band top, which frees 2.16 eV. The atoms then move, by 6.2 amu^½ Å in mass-weighted distance, and give 0.70 eV to phonons, so the emission peaks at 1.46 eV. Of that relaxation, 0.38 eV is the correction for the cell's size, mostly for the ions' polarisation beyond it. The motion and its forces are only those within the cell. By the forces that set off that motion, the phonons' mean energy is 92 meV, and so the Huang–Rhys factor is 7.7. That makes the band 0.60 eV wide at half its height in the cold, and 0.62 eV at 300 K. The two states' parabolas cross 0.76 eV up, which is the classical barrier to capture without light. Any error in HSE06's gap passes into these energies. Stiff modes rule the phonons' mean energy, and far softer ones the atoms' motion, so that Huang–Rhys factor can't be trusted. The hole is taken from its band's edge, though by this method it first traps itself in this crystal, by 0.70 eV, which would lower the zero-phonon line by as much. In our tests in GaN, this method's emission peaks were 0.15 to 0.9 eV too low.", "No run was made at a negative charge, since the search stops where PBEsol shows no level of the defect's own for more electrons, so such a state isn't ruled out.", "O₂ is taken as no richer than at 1000 K and 1 bar, and all else is at 0 K. With the Fermi level less than 1.90 eV above the valence-band top its energy is below zero, so it would form until it had pushed the Fermi level back.", "Each charge's spin was chosen at a k-point that splits degenerate levels, and in PBEsol unless another came close there or a triplet was run as above, so a higher one may be the true one. In such a compound of V, HSE06's gap may be too wide as well as too narrow, and the levels' depths err with it. The edges' error also passes into the formation energies of charged states, and of those with a shallow or localised carrier.", "The remaining notes are on the crystal's structure and ground state.", "The crystal lies 33 meV per atom above another structure of this formula, a measured one (COD 1540209) in space group Pnma."]}, "run_times": {"this_property": ["Our DFT code, r²SCAN single point (9 atoms, 100 k-points): 10 s on 4 vCPUs (Intel Xeon).", "Our DFT code, HSE06 single point with band energies (9 atoms, 100 k-points, bands at 2 k-points): 44 s on 16 vCPUs (AMD EPYC).", "Our DFT code, r²SCAN single point with band energies (9 atoms, 192 k-points, bands at 4 k-points): 12 s on 4 vCPUs (Intel Xeon).", "Our DFT code, r²SCAN DFPT Γ-point phonons, permittivity and Born charges with their ground state (9 atoms, 120 k-points, further k-points of its own for the field's response): 17 s on 16 vCPUs (AMD EPYC).", "pydefect, finite-size charge corrections, 10 runs: 2 to 3 s each on 4 vCPUs, summing to 21 s.", "Our DFT code, r²SCAN relaxation of a supercell's atoms, to compare its spins, 2 runs (71 atoms, 1 k-point, 5 steps): 2.1 min and 4.7 min (spin-polarised) on 4 vCPUs (Intel Xeon).", "Its runs, timed or not, include those on the perfect crystal, and any on an element, but not those behind its hull of competing phases."]}}